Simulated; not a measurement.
{"material": "amorphous SiO₂/largely crystalline HfO₂ with an oxide layer of 50% Hg and 50% Sc", "family": "dipole layers between amorphous silica and largely crystalline hafnia", "design": {"dopant": "Sc", "codopant": "Hg", "share": 50}, "added_cations_1e14_per_cm2": {"Hg": 3.63, "Sc": 3.63}, "method": "Learned potentials made this structure. NEP89 quenched the two films, and PET-MAD relaxed them, and then, with every mass set to 25 u, melted the middle of the stack at 5000 K, held it at 3200 K for 4.5 ps, cooled it to 1400 K in 9 ps and then to 100 K, and relaxed it. r²SCAN at 500 eV (PAW, Γ point, dipole correction) then relaxed it for up to 12 steps, towards 0.12 eV/Å. Atoms tagged 0 stayed where the potentials put them, and those tagged 2 moved as one body. The undoped stacks' and crystalline oxides' values were calculated beforehand in the DFT code, with the same PAW files. A threshold shift is the vacuum step of a blank, which is the same stack with a layer of HfO₂, less this stack's.", "check_against_measurements": "This method missed its check: for six elements, differences between mean shifts were 0.32 V off, where 0.25 was allowed and predicting no change gives 0.44. That supports a large change's direction, and not its size. The other quantities are unchecked. No measured shift was compared for Hg. Measured with Sc alone, in other stacks: −0.05 V for a whole film of its oxide, with fixed charge taken out (Adachi et al., ECS Transactions 11(4), 157, 2007).", "limits": "There is no silicon channel, gate metal or fixed charge, and the layer was put at the interface by hand. The potentials have no explicit long-range electrostatics. PET-MAD's energies favour large dipoles more than r²SCAN's do, so it probably exaggerates differences between layers. The slab's free faces can set its gap. The melt's height is fixed by an assumed volume for each oxide, which the added thickness mostly repeats.", "note": "This is one small glass. Its step scatters from glass to glass by 0.6 to 1.2 V, depending on the layer, so only the mean of many is a prediction. A state's shares are as the DFT code divides it among the atoms, and another division would give other shares.", "zero_of_the_shifts": "The blank only adds HfO₂ to HfO₂, which should shift nothing, yet its vacuum step lies 0.26 ± 0.05 V from that of the stack with no layer, for an unknown cause. So the zero of these shifts is unsure by about that much, and those from the blank were mostly more negative than the measured ones.", "left_out_of_the_mean_because": "the gap was under 0.2 eV", "r2SCAN": {"vacuum_step_hafnia_less_silica_eV": -1.273, "slab_gap_eV": 0.005, "highest_filled_state_shares": {"O": 0.93, "Si": 0.01, "Hf": 0.04, "Hg": 0.02, "Sc": 0.0}, "lowest_empty_state_shares": {"O": 0.95, "Si": 0.0, "Hf": 0.04, "Hg": 0.0, "Sc": 0.0}, "threshold_shift_V": 0.305, "largest_force_left_eV_per_angstrom": 0.117, "dopants": {"Hg": {"effective_coordination_number": 1.65, "oxygen_bond_angstrom": 2.074, "share_of_its_oxygens_on_Si": 0.43, "share_of_its_oxygens_on_Hf": 0.57}, "Sc": {"effective_coordination_number": 4.3, "oxygen_bond_angstrom": 2.021, "share_of_its_oxygens_on_Si": 0.4, "share_of_its_oxygens_on_Hf": 0.67}}, "Si_O_Si_bridges": 41, "oxygens_on_one_Si": 14, "O_O_bonds": 0}, "structure_from_the_learned_potentials": {"cell_angstrom": [10.5, 10.5, 29.0], "elements": "O O O Si O O Si O O Si Si Si O O Si Si O Si O Si O Si Si Si O O Si O Si O O O Si Si O O Si O O Si O O Si O O O O O O O O O O Si O Si Si O O Si O O O O O O O O Si O O O O Hf Hf O O O O O O O O Hf Hf O O Hf O O O Hf O O O O Hf Hf O O O O Hf O Hf O O O Hf O Hf Hf O O O O O Hf Hf Hf O O O Hf Hf O O Hf O Hf O O O Hf O Hf O O O O Hf O Hf O O Hg Sc Sc Hg Hg O Sc O O O O O Hg Sc O O O", "tags": "011011110011110001000010000011011101011110111101000011001110011110001010212112212221211212111111112222111222212212111221122122111222221121122211111111111111111111", "positions_angstrom": [[9.99, 1.163, 5.369], [6.598, 1.574, 10.744], [3.002, 6.924, 17.788], [6.334, 0.602, 7.159], [9.872, 7.966, 9.349], [9.555, 5.744, 10.764], [9.132, 3.564, 13.587], [0.077, 9.134, 11.8], [8.33, 4.993, 7.862], [7.31, 4.896, 9.126], [0.418, 1.922, 9.254], [4.568, 8.954, 9.849], [8.329, 10.288, 10.978], [10.33, 3.155, 10.129], [10.016, 8.405, 7.75], [2.273, 7.023, 6.979], [2.165, 5.665, 6.081], [8.768, 7.07, 10.262], [5.89, 4.426, 8.445], [10.462, 2.546, 6.158], [2.137, 4.033, 8.151], [7.879, 7.685, 5.936], [4.191, 3.78, 11.314], [8.198, 4.75, 6.245], [9.816, 9.944, 7.249], [5.176, 10.099, 6.607], [4.969, 8.501, 6.829], [7.59, 0.715, 6.141], [7.003, 2.987, 11.399], [7.392, 6.435, 9.614], [8.616, 7.689, 7.374], [5.719, 3.874, 11.835], [0.022, 4.498, 10.99], [9.907, 0.027, 11.262], [2.608, 6.528, 8.504], [7.738, 3.826, 10.228], [9.007, 10.452, 5.924], [4.122, 2.329, 10.627], [3.888, 4.862, 10.144], [6.983, 0.101, 10.187], [2.498, 0.813, 11.935], [3.49, 7.952, 6.385], [3.188, 4.284, 14.18], [8.137, 7.83, 11.506], [10.369, 0.496, 9.762], [8.16, 0.904, 18.1], [8.546, 9.016, 5.172], [10.211, 1.17, 12.326], [6.987, 0.029, 8.524], [0.841, 7.789, 7.028], [8.214, 6.169, 5.402], [1.482, 3.083, 5.798], [5.904, 9.476, 10.609], [6.405, 9.152, 18.852], [6.249, 7.796, 6.091], [5.566, 3.624, 7.047], [2.529, 5.13, 9.326], [9.856, 2.514, 14.619], [2.0, 1.77, 9.429], [2.477, 4.132, 6.566], [10.492, 2.224, 7.741], [7.972, 2.853, 12.676], [3.682, 10.338, 9.651], [3.729, 7.963, 10.806], [2.91, 5.801, 14.643], [5.664, 2.043, 7.359], [4.088, 3.887, 6.418], [4.992, 8.235, 8.418], [3.068, 1.127, 10.457], [6.736, 4.058, 5.998], [1.437, 5.12, 10.516], [9.41, 3.754, 5.815], [3.599, 0.394, 21.814], [9.13, 0.391, 19.76], [2.186, 5.65, 22.299], [9.801, 3.267, 17.421], [4.623, 3.771, 14.668], [8.807, 2.152, 23.778], [8.809, 9.148, 23.78], [5.522, 7.778, 18.989], [1.071, 0.401, 22.013], [6.322, 3.902, 22.014], [0.749, 9.151, 23.825], [6.418, 5.661, 18.554], [10.103, 0.4, 23.406], [1.97, 3.33, 14.713], [7.471, 9.235, 20.133], [2.187, 9.15, 22.299], [6.857, 5.728, 16.568], [8.808, 5.652, 23.781], [8.429, 4.683, 14.501], [9.374, 3.639, 19.602], [8.842, 7.009, 17.83], [5.304, 3.916, 17.775], [2.408, 3.866, 17.884], [2.821, 9.125, 20.114], [3.574, 7.207, 19.644], [9.162, 9.009, 16.919], [8.85, 7.395, 21.821], [3.557, 9.148, 23.772], [8.851, 0.396, 21.823], [0.748, 2.151, 23.826], [1.758, 10.098, 16.408], [10.259, 5.409, 19.698], [2.106, 6.98, 16.092], [6.323, 0.403, 22.013], [3.598, 3.898, 21.816], [1.07, 3.9, 22.011], [4.85, 7.4, 23.4], [2.407, 5.642, 20.24], [7.439, 9.152, 22.306], [2.185, 2.152, 22.298], [2.815, 0.431, 17.804], [5.996, 2.151, 23.827], [4.822, 5.49, 19.731], [7.667, 2.016, 20.243], [9.869, 9.102, 19.097], [4.85, 0.4, 23.399], [10.103, 3.9, 23.405], [8.942, 1.687, 16.323], [0.66, 8.382, 16.642], [1.072, 7.4, 22.012], [6.324, 7.402, 22.015], [6.478, 2.209, 18.531], [4.85, 3.9, 23.4], [5.997, 5.65, 23.828], [8.922, 7.687, 15.318], [3.562, 0.557, 19.618], [0.48, 5.639, 16.156], [7.437, 2.152, 22.305], [3.556, 2.149, 23.769], [3.557, 5.652, 23.77], [0.75, 5.649, 23.825], [10.103, 7.4, 23.405], [2.44, 2.155, 20.226], [9.324, 7.118, 19.73], [3.6, 7.396, 21.814], [7.632, 6.046, 20.156], [10.313, 1.927, 19.833], [8.848, 3.899, 21.823], [7.438, 5.651, 22.307], [5.997, 9.153, 23.827], [3.487, 3.891, 19.499], [2.92, 8.699, 15.487], [3.14, 3.964, 12.537], [6.448, 10.361, 14.761], [1.068, 3.795, 16.549], [8.914, 5.87, 16.127], [8.654, 7.837, 13.376], [3.978, 10.465, 14.137], [7.204, 9.03, 17.47], [1.244, 1.841, 13.338], [10.391, 0.335, 16.85], [1.893, 0.558, 14.655], [10.37, 4.06, 12.57], [8.407, 10.384, 15.403], [4.822, 2.27, 19.65], [1.907, 8.558, 11.318], [6.061, 4.031, 15.894], [6.978, 2.303, 16.372], [5.509, 0.022, 18.884], [7.601, 3.956, 18.7]]}, "structure_after_r2SCAN": {"cell_angstrom": [10.5, 10.5, 29.0], "elements": "O O O Si O O Si O O Si Si Si O O Si Si O Si O Si O Si Si Si O O Si O Si O O O Si Si O O Si O O Si O O Si O O O O O O O O O O Si O Si Si O O Si O O O O O O O O Si O O O O Hf Hf O O O O O O O O Hf Hf O O Hf O O O Hf O O O O Hf Hf O O O O Hf O Hf O O O Hf O Hf Hf O O O O O Hf Hf Hf O O O Hf Hf O O Hf O Hf O O O Hf O Hf O O O O Hf O Hf O O Hg Sc Sc Hg Hg O Sc O O O O O Hg Sc O O O", "tags": "011011110011110001000010000011011101011110111101000011001110011110001010212112212221211212111111112222111222212212111221122122111222221121122211111111111111111111", "positions_angstrom": [[9.99, 1.163, 5.369], [6.658, 1.492, 10.78], [3.338, 6.672, 17.668], [6.334, 0.602, 7.159], [9.888, 7.944, 9.344], [9.597, 5.674, 10.716], [9.273, 3.406, 13.526], [0.147, 9.053, 11.766], [8.33, 4.993, 7.862], [7.31, 4.896, 9.126], [0.544, 1.882, 9.199], [4.647, 8.92, 9.854], [8.442, 10.227, 10.846], [10.517, 3.077, 10.166], [10.016, 8.405, 7.75], [2.273, 7.023, 6.979], [2.165, 5.665, 6.081], [8.821, 7.019, 10.245], [5.89, 4.426, 8.445], [10.462, 2.546, 6.158], [2.137, 4.033, 8.151], [7.879, 7.685, 5.936], [4.316, 3.728, 11.194], [8.198, 4.75, 6.245], [9.816, 9.944, 7.249], [5.176, 10.099, 6.607], [4.969, 8.501, 6.829], [7.59, 0.715, 6.141], [7.11, 2.928, 11.33], [7.4, 6.414, 9.662], [8.616, 7.689, 7.374], [5.838, 3.852, 11.727], [0.113, 4.466, 10.973], [9.996, -0.049, 11.199], [2.608, 6.528, 8.504], [7.82, 3.747, 10.131], [9.007, 10.452, 5.924], [4.232, 2.311, 10.448], [3.94, 4.858, 10.101], [7.04, 0.047, 10.166], [2.543, 0.828, 11.738], [3.49, 7.952, 6.385], [3.486, 3.984, 14.105], [8.238, 7.793, 11.515], [10.561, 0.443, 9.754], [8.517, 0.574, 17.952], [8.546, 9.016, 5.172], [10.28, 1.036, 12.33], [6.987, 0.029, 8.524], [0.841, 7.789, 7.028], [8.214, 6.169, 5.402], [1.482, 3.083, 5.798], [5.992, 9.408, 10.624], [6.797, 8.855, 18.696], [6.249, 7.796, 6.091], [5.566, 3.624, 7.047], [2.563, 5.128, 9.312], [10.087, 2.373, 14.518], [2.135, 1.702, 9.189], [2.477, 4.132, 6.566], [10.492, 2.224, 7.741], [8.106, 2.764, 12.588], [3.797, 10.294, 9.584], [3.82, 7.941, 10.836], [3.23, 5.48, 14.633], [5.664, 2.043, 7.359], [4.088, 3.887, 6.418], [4.992, 8.235, 8.418], [3.167, 1.118, 10.282], [6.736, 4.058, 5.998], [1.513, 5.138, 10.542], [9.41, 3.754, 5.815], [4.006, 0.096, 21.644], [9.552, 0.123, 19.604], [2.593, 5.353, 22.129], [10.161, 2.966, 17.334], [4.923, 3.439, 14.559], [9.214, 1.855, 23.609], [9.216, 8.85, 23.61], [5.914, 7.486, 18.861], [1.478, 0.104, 21.844], [6.729, 3.605, 21.844], [1.156, 8.854, 23.656], [6.788, 5.372, 18.452], [10.51, 0.103, 23.236], [2.263, 3.023, 14.626], [7.882, 8.933, 19.949], [2.594, 8.853, 22.129], [7.12, 5.498, 16.49], [9.215, 5.355, 23.611], [8.493, 4.4, 14.536], [9.758, 3.398, 19.467], [9.123, 6.759, 17.741], [5.638, 3.628, 17.69], [2.772, 3.616, 17.712], [3.201, 8.829, 19.952], [3.985, 6.956, 19.487], [9.494, 8.784, 16.766], [9.257, 7.098, 21.652], [3.964, 8.851, 23.602], [9.258, 0.099, 21.653], [1.155, 1.854, 23.657], [2.084, 9.819, 16.249], [10.698, 5.163, 19.52], [2.392, 6.701, 15.99], [6.73, 0.106, 21.844], [4.004, 3.6, 21.646], [1.476, 3.603, 21.841], [5.257, 7.103, 23.231], [2.803, 5.326, 20.035], [7.846, 8.854, 22.137], [2.592, 1.854, 22.128], [3.191, 0.104, 17.648], [6.403, 1.854, 23.657], [5.191, 5.219, 19.644], [8.088, 1.737, 20.066], [10.285, 8.831, 18.974], [5.257, 0.102, 23.229], [10.51, 3.603, 23.235], [9.282, 1.426, 16.189], [0.966, 8.119, 16.517], [1.479, 7.103, 21.843], [6.731, 7.105, 21.846], [6.862, 1.92, 18.393], [5.257, 3.603, 23.23], [6.404, 5.353, 23.658], [9.243, 7.42, 15.234], [3.971, 0.213, 19.441], [0.749, 5.368, 16.039], [7.844, 1.854, 22.136], [3.962, 1.852, 23.599], [3.964, 5.355, 23.601], [1.157, 5.352, 23.656], [10.51, 7.102, 23.235], [2.832, 1.867, 20.005], [9.733, 6.88, 19.594], [4.006, 7.099, 21.644], [8.076, 5.708, 20.014], [10.722, 1.686, 19.721], [9.255, 3.602, 21.653], [7.845, 5.354, 22.138], [6.404, 8.856, 23.657], [3.937, 3.594, 19.269], [3.221, 8.403, 15.354], [3.317, 3.811, 12.468], [6.777, 10.195, 14.594], [1.366, 3.536, 16.417], [9.2, 5.62, 16.055], [8.804, 7.653, 13.348], [4.294, 10.356, 14.031], [7.536, 8.747, 17.286], [1.433, 1.623, 13.242], [10.741, 0.094, 16.724], [2.176, 0.277, 14.486], [10.454, 4.055, 12.56], [8.758, 10.137, 15.248], [5.202, 1.942, 19.536], [1.983, 8.508, 11.28], [6.419, 3.788, 15.734], [7.328, 2.058, 16.276], [5.88, -0.294, 18.736], [7.978, 3.674, 18.539]]}, "run_times": ["melt and quench of 2 cells with the learned potential PET-MAD, 64 runs (162 atoms): 2,800 to 8,957 s each on 4 vCPUs (AMD EPYC, Intel Xeon).", "r²SCAN relaxation, 122 runs (162 atoms): 133 to 1,452 s each on 16 vCPUs (AMD EPYC, Intel Xeon).", "HSE06 single point, 2 runs (162 atoms): 422 to 810 s each on 16 vCPUs (AMD EPYC, Intel Xeon)."]}